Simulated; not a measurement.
{"formula": "HNO3", "space_group": "P2_1/c", "property": "Bader charges", "method": {"name": "r²SCAN+rVV10, with Bader's analysis of the density", "program": "our DFT code", "known_error": "In our tests on over 100 crystals, our DFT code's and VASP's mean charges of an element differed by 0.01 e in the median, and by about 0.3 e at most, in perchlorates, where our DFT code's match a calculation with all the electrons."}, "notes": ["Sites are numbered by element in the order of the structure's list, and are given only where an element's atoms differ by 0.05 e or more.", "A Bader charge is not an oxidation state: in a salt it's usually smaller, and in an alloy it also counts how the atoms share the space.", "Our own script averages the atoms' charges, and gives any maximum of the density on a bond between two like atoms of a non-metal or metalloid to those atoms.", "The remaining notes are on the crystal's structure and ground state.", "In a crystal of molecules, the gap in r²SCAN+rVV10 was typically 35 to 45% narrower than by G₀W₀ in our tests."], "structure": {"cell": {"a": 7.28, "b": 8.362, "c": 7.884, "beta": 122.47}, "sites": [["N", "4e", 0.0152, 0.2362, 0.2364], ["N", "4e", 0.4845, 0.0758, 0.7232], ["H", "4e", 0.0239, 0.039, 0.7524], ["H", "4e", 0.4934, 0.1997, 0.2179], ["O", "4e", 0.0851, 0.1174, 0.1988], ["O", "4e", 0.0949, 0.1243, 0.7168], ["O", "4e", 0.1135, 0.7396, 0.212], ["O", "4e", 0.3898, 0.583, 0.5972], ["O", "4e", 0.4041, 0.5455, 0.1228], ["O", "4e", 0.4208, 0.2122, 0.616]], "relaxed_in": "r²SCAN+rVV10", "starting_structure": "a calculated one from the Materials Project"}, "values": {"mean_charges_e": {"N": 0.91, "H": 0.66, "O": -0.52}, "charges_of_unlike_sites_e": {"O1": -0.48, "O2": -0.66, "O3": -0.44, "O4": -0.43, "O5": -0.48, "O6": -0.66}, "mean_basin_volumes_Å3": {"N": 5.5, "H": 1.4, "O": 14.6}}, "ground_state": {"method": "r²SCAN+rVV10", "program": "our DFT code", "energy_above_hull_meV_per_atom": 0, "magnetic_order": "none"}, "run_times": {"this_property": ["Our DFT code, r²SCAN+rVV10 single point with Bader charges (40 atoms, 90 k-points): 25 s on 16 vCPUs (AMD EPYC)."]}}